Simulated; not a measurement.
{"formula": "Ni4Pt3", "space_group": "I4/mmm", "property": "magnetocrystalline anisotropy and orbital moments", "method": {"name": "r²SCAN with spin–orbit coupling, by second variation with a local stand-in for r²SCAN's exchange–correlation kernel in the spins' response", "program": "dft", "known_error": "On 20 ferromagnetic metals in our tests, given their measured structures and orders, it had the measured easy direction for 15 and the anisotropy constant within a factor of two for 10, but another order can reverse its sign."}, "notes": ["These values belong to the calculated collinear order, which may well not be the real one, and another order would have others.", "Orbital moments are means over a site's atoms, within atomic spheres, in second variation, and positive where parallel to the atom's spin.", "The finest k-mesh has 10,584 points, with 61 empty bands and a smearing of 0.1 eV.", "The anisotropy is for 0 K, and includes the dipolar energy. We haven't tested the orbital moments against measurements.", "An element's sites are numbered as they come in the structure.", "The remaining notes are on the crystal's structure and ground state.", "r²SCAN can give a metal moments that are too large, or that the real one lacks, and can choose the wrong order."], "caution": "Some of these results are doubtful; see the notes after them.", "values": {"anisotropy_constant_MJ_per_m3": -0.71, "anisotropy_energy_meV_per_magnetic_atom": -0.099, "easy_plane_at_right_angles_to": "c", "direction_is_clear_of_the_k_point_error": true, "field_that_turns_it_out_of_the_plane_T": 3.5, "spin_magnetisation_T": 0.51, "orbital_moments_μB": {"spins along c": {"Ni1": 0.037, "Ni2": 0.047, "Pt1": 0.054, "Pt2": 0.039}, "spins along [110]": {"Ni1": 0.028, "Ni2": 0.033, "Pt1": 0.066, "Pt2": 0.051}}}, "structure": {"cell": {"a": 2.697, "c": 24.522}, "sites": [["Ni", "4e", 0, 0, 0.1348], ["Ni", "4e", 0, 0, 0.4265], ["Pt", "2a", 0, 0, 0], ["Pt", "4e", 0, 0, 0.293]], "relaxed_in": "r²SCAN", "starting_structure": "a calculated one from the Alexandria database"}, "ground_state": {"method": "r²SCAN", "program": "dft", "energy_above_hull_meV_per_atom": 59, "magnetic_order": "ferromagnetic", "kind_of_order_is_decided_in_this_method": false}, "notes_on_the_results": {"notes": ["Spin–orbit coupling is added to the collinear state by second variation. In r²SCAN the spin moments within atomic spheres are Ni1 0.91, Ni2 0.85, Pt1 0.22, Pt2 0.22 μB.", "The spins lie in the plane at right angles to c. Along c they cost 0.099 meV per magnetic atom more, so K = −0.71 MJ/m³, to within about 0.34 from the k-points and their smearing.", "In meV per magnetic atom, the energy along [110] less that along c is made of −0.093 from spin–orbit coupling in second variation and −0.006 from the dipolar fields of every atom's moment (without a sample's shape). Half the change in each element's spin–orbit energy is Ni −0.071, Pt +0.120. That splits what two elements cause together equally between them, and would add up to the first part if second order were exact. Here the shares add up to +0.048, which is far from it, so they are at best a rough guide to which element causes the anisotropy.", "As a magnet it has no easy axis, and so no magnetic hardness.", "The DFT code's own check of how the spins respond is poor here, so second variation may be far off a self-consistent result.", "The remaining notes are on the crystal's structure and ground state.", "Another structure of this formula, one from Alexandria in space group Immm, lies 53 meV per atom below the crystal.", "The magnetic order is undecided, since the lowest states are too close to rank with confidence."]}, "run_times": {"this_property": ["r²SCAN single point with force-theorem magnetic anisotropy (7 atoms, 392 k-points, spin-polarised): 82 s on 4 vCPUs (AMD EPYC).", "r²SCAN single point with force-theorem magnetic anisotropy, 2 runs (7 atoms, 392 k-points, spin-polarised): 57 s (3,136-point k-mesh for the non-self-consistent bands) and 1.9 min (10,584-point k-mesh for the non-self-consistent bands) on 16 vCPUs (AMD EPYC).", "pymatgen, Ewald sums of magnetic dipoles: 1 s on 4 vCPUs (Intel Xeon).", "Together these used 52 vCPU-minutes."]}}